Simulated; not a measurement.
{"reaction": "Zn(iPr)2 + NH3 → Zn(iPr)(NH2) + C3H8", "what": "Exchange of iPr in diisopropylzinc with NH3, in the gas", "ligands": {"iPr": "isopropyl", "NH2": "amido"}, "about": "Each species is calculated as one uncharged molecule in vacuum, in its lowest form found, whatever its form in a real solid, liquid or vapour. Molecules are chosen to fill series, and some have never been made.", "series": ["Exchange of X in ZnX2 with NH3, in the gas", "Exchange of iPr in Zn(iPr)2 with a co-reactant, in the gas"], "method": {"program": "The DFT code, in Gaussian basis sets, with all electrons and scalar relativity (X2C).", "structures": "Shapes, conformers and spins were searched with the learned potential OrbMol-v2. The lowest few of each spin were then relaxed in PBE0-D3(BJ), which also gave the harmonic vibrations. That used x2c-TZVPPall on C and H, and the energies' basis on other atoms.", "energies": "Single points on those structures, each with a search for lower electronic states, in x2c-TZVPPall (quadruple zeta from K on) with added diffuse functions, and with no counterpoise correction. Open shells are unrestricted, and so is a singlet where that lowers it. Each species has the spin that is lowest in ωB97M-V, which is the main method. ωB97M(2) is a double hybrid.", "CCSD(T)": "On restricted Hartree–Fock orbitals, in x2c-TZVPPall, plus MP2's change on going to x2c-QZVPPall with added diffuse functions. Hf to Hg instead have cc-pwCVTZ-PP and cc-pwCVQZ-PP, with core potentials. The valence is correlated, with any shells just under it, and the rest is frozen. It isn't extrapolated to a complete basis.", "thermal_terms": "An ideal gas at 1 bar, of rigid rotors with PBE0-D3(BJ)'s unscaled harmonic vibrations. The entropy of modes under about 100 cm⁻¹ is damped by Grimme's formula. Only one conformer counts, so entropies and free energies of floppy molecules are rough. All the methods share these terms, and the spin–orbit shift.", "charges_and_bond_orders": "Intrinsic charges and spin populations come from the DFT code's own form of intrinsic atomic orbitals, and bond orders are Wiberg–Mayer indices in similar orbitals.", "spin_orbit_coupling": "Only degenerate radicals' first-order lowering is counted, from their PBE0 orbitals, or for a free atom from the DFT code's built-in PBE atom."}, "check_against_measurements": "This reaction counts as unchecked, as the check had too few cases like it. On 30 measured exchange enthalpies (nearly all the mean, per ligand, of replacing all of a centre's halides, methyls or hydrides with HF or water), ωB97M-V is off by a mean of 5 kJ/mol (11%), and passes the marks that were set beforehand.", "check_of_the_search": "Of 139 random reactions that were searched again, with 2.5 times the effort and other random starts, 0 of 263 species and 2 of 32 saddles came out over 4 kJ/mol lower. The largest fall in a barrier was 41 kJ/mol (13%). The reaction enthalpies moved by a mean of 0.1 kJ/mol (0.04%). That leaves out 1 whose repeat hadn't ended.", "products_less_reactants": {"enthalpy_at_298_K_kJ_per_mol": {"ωB97M-V": -57.2, "PBE0-D3(BJ)": -54.3, "r²SCAN-D4": -58.0, "ωB97M(2)": -57.5, "CCSD(T)": -53.7}, "agreement": "The 5 values agree on its sign. They span 4 kJ/mol, or 8% of ωB97M-V's.", "its_parts_kJ_per_mol": {"ωB97M-V electronic energy": -57.7, "spin–orbit shift": 0.0, "PBE0-D3(BJ) zero-point energy": 2.9, "heating to 298 K": -2.4}, "PBE0-D3(BJ)_entropy_at_298_K_J_per_mol_K": 27, "ωB97M-V_Gibbs_energy_at_1_bar_kJ_per_mol": {"298 K": -65, "500 K": -72, "700 K": -78}, "D3(BJ)_dispersion's_part_of_PBE0's_value_kJ_per_mol": 4.3}, "barrier": {"path": "One step, in the reactant's spin, in which one molecule of the co-reactant binds to the centre, and passes a hydrogen to the leaving ligand's donor atom. No other mechanism was searched, and one may be faster. Any complex of the two reactants isn't calculated here. Where a Lewis acid meets a base such as NH3 or H2O, the barrier from their complex can be higher by 100 kJ/mol or more.", "search": "It's the lowest found in 24 tries with the learned potential OrbMol-v2, refined in PBE0-D3(BJ). Only the potential's own saddle, which lies close by, was followed downhill to both sides.", "check_against_measurements": "This kind of step is unchecked, as the check had no such case. A check on 9 measured activation energies (of β-hydride elimination from alkyls of B, Al and Ga, and of the decay of SiH4, Si2H6 and GeH4) missed its marks, as only 5 gave a saddle in PBE0. With ωB97M-V added for such saddles, 9 of the same cases give one, and ωB97M-V is off by a mean of 10 kJ/mol (6.3%), and most on Si2H6, whose saddle lies under its products. Its changes between like molecules are 83% off, and too few are clear for a verdict.", "from_the_separate_reactants_to_the_saddle_without_tunnelling": {"enthalpy_at_298_K_kJ_per_mol": {"ωB97M-V": 108.9, "PBE0-D3(BJ)": 97.5, "r²SCAN-D4": 93.8, "ωB97M(2)": 112.2, "CCSD(T)": 105.7}, "agreement": "The 5 values agree on its sign. They span 18 kJ/mol, or 17% of ωB97M-V's.", "its_parts_kJ_per_mol": {"ωB97M-V electronic energy": 119.5, "spin–orbit shift": 0.0, "PBE0-D3(BJ) zero-point energy": -7.0, "heating to 298 K": -3.6}, "PBE0-D3(BJ)_entropy_at_298_K_J_per_mol_K": -150, "ωB97M-V_Gibbs_energy_at_1_bar_kJ_per_mol": {"298 K": 154, "500 K": 184, "700 K": 215}, "D3(BJ)_dispersion's_part_of_PBE0's_value_kJ_per_mol": -13.5}, "saddle_in_PBE0-D3(BJ)": {"imaginary_wavenumber_cm⁻¹": 1525, "breaking": [{"bond": "N–H", "length_Å": 1.299, "order": 0.45}, {"bond": "Zn–C", "length_Å": 2.295, "order": 0.12}], "forming": [{"bond": "C–H", "length_Å": 1.47, "order": 0.43}, {"bond": "Zn–N", "length_Å": 2.003, "order": 0.28}], "moving_hydrogen's_intrinsic_charge_e": 0.22, "centre's_intrinsic_charge_e": 1.27, "atoms_Å": "Zn 0.000 0.000 0.000; C -0.984 0.425 -2.672; C -1.466 -0.034 -1.298; C -2.156 -1.389 -1.397; H -1.812 0.444 -3.392; H -0.226 -0.250 -3.081; H -0.550 1.427 -2.651; H -2.199 0.696 -0.937; H -1.469 -2.171 -1.732; H -2.979 -1.358 -2.123; H -2.577 -1.714 -0.443; C 1.894 -2.002 -0.945; C 1.506 -1.660 0.492; C 0.571 -2.706 1.093; H 2.385 -2.981 -1.015; H 2.585 -1.267 -1.370; H 1.024 -2.047 -1.609; H 2.436 -1.692 1.081; H -0.371 -2.782 0.540; H 0.317 -2.478 2.132; H 1.015 -3.710 1.085; N 1.154 0.921 1.353; H 1.478 -0.299 1.047; H 0.812 1.106 2.287; H 1.774 1.674 1.084"}}, "rates": {"method": "Transition-state theory for this one path, with no tunnelling or recrossing, for a free precursor molecule in 100 Pa of the co-reactant. It's capped where the step or its reverse would outrun the collisions of hard spheres 5 Å across. Where the two bind by over about 90 kJ/mol, most of the precursor can be held as their complex, and reacts more slowly than this. It's the forward rate alone, in the high-pressure limit, so a small molecule at a reactor's pressure can be far slower, and a surface far faster. The rates aren't checked against measurements, and an error of 10 kJ/mol changes one 8-fold at 300 °C. The methods share their entropies, whose error can be tenfold too, and isn't in the spread.", "200 °C": {"log10_of_the_rate_per_s": {"ωB97M-V": -9.9, "PBE0-D3(BJ)": -8.7, "r²SCAN-D4": -8.3, "ωB97M(2)": -10.3, "CCSD(T)": -9.6}, "spread_across_methods_in_powers_of_ten": 2.0, "in_ωB97M-V": {"set_by": "the saddle", "ΔH_kJ_per_mol": 110, "log10_of_the_prefactor_of_exp(−ΔH/RT)_per_s": 2.2}}, "300 °C": {"log10_of_the_rate_per_s": {"ωB97M-V": -7.8, "PBE0-D3(BJ)": -6.7, "r²SCAN-D4": -6.4, "ωB97M(2)": -8.0, "CCSD(T)": -7.5}, "spread_across_methods_in_powers_of_ten": 1.7, "in_ωB97M-V": {"set_by": "the saddle", "ΔH_kJ_per_mol": 111, "log10_of_the_prefactor_of_exp(−ΔH/RT)_per_s": 2.4}}, "400 °C": {"log10_of_the_rate_per_s": {"ωB97M-V": -6.2, "PBE0-D3(BJ)": -5.3, "r²SCAN-D4": -5.0, "ωB97M(2)": -6.5, "CCSD(T)": -6.0}, "spread_across_methods_in_powers_of_ten": 1.4, "in_ωB97M-V": {"set_by": "the saddle", "ΔH_kJ_per_mol": 112, "log10_of_the_prefactor_of_exp(−ΔH/RT)_per_s": 2.5}}}, "species": [{"species": "Zn(iPr)2", "name": "diisopropylzinc", "formula": "C6H14Zn", "spin": "singlet", "starts_relaxed": {"by the learned potential": 32, "by DFT, until clearly higher": 3}, "in_PBE0-D3(BJ)": {"bonds_to_the_centre": [{"ligand": "iPr", "count": 2, "distances_Å": {"Zn–C": 1.955}, "bond_order": 0.52, "relaxed_force_constant_N_per_m": 205, "ligand's_intrinsic_charge_e": -0.56}], "angles_degrees": {"C–Zn–C": [180]}, "centre's_charge_e": {"intrinsic": 1.12, "Bader": 0.79}, "dipole_moment_D": 0.3, "highest_filled_level_eV": -6.17, "orbital_gap_eV": 5.81, "zero_point_energy_kJ_per_mol": 485.9, "entropy_at_298_K_J_per_mol_K": 429, "strongest_harmonic_infrared_bands_[cm⁻¹,km/mol]": [[553, 29], [3002, 271], [3011, 36], [3067, 134], [3098, 134]], "atoms_Å": "Zn 0.000 0.000 0.000; C -1.048 1.700 -2.101; C -1.489 0.937 -0.854; C -2.650 0.000 -1.178; H -1.888 2.248 -2.547; H -0.666 1.027 -2.874; H -0.263 2.430 -1.889; H -1.843 1.670 -0.119; H -2.361 -0.771 -1.899; H -3.489 0.550 -1.626; H -3.035 -0.511 -0.293; C 2.189 -1.896 -0.121; C 1.487 -0.946 0.846; C 1.055 -1.684 2.111; H 3.040 -2.395 0.362; H 2.574 -1.384 -1.006; H 1.518 -2.687 -0.469; H 2.207 -0.171 1.138; H 0.319 -2.463 1.893; H 0.611 -1.017 2.854; H 1.908 -2.182 2.589"}}, {"species": "NH3", "name": "ammonia", "formula": "H3N", "smiles": "N", "spin": "singlet"}, {"species": "Zn(iPr)(NH2)", "name": "amido(isopropyl)zinc", "formula": "C3H9NZn", "spin": "singlet", "starts_relaxed": {"by the learned potential": 32, "by DFT, until clearly higher": 1}, "in_PBE0-D3(BJ)": {"bonds_to_the_centre": [{"ligand": "iPr", "count": 1, "distances_Å": {"Zn–C": 1.936}, "bond_order": 0.6, "relaxed_force_constant_N_per_m": 219, "ligand's_intrinsic_charge_e": -0.52}, {"ligand": "NH2", "count": 1, "distances_Å": {"Zn–N": 1.813}, "bond_order": 0.51, "relaxed_force_constant_N_per_m": 287, "ligand's_intrinsic_charge_e": -0.7}], "angles_degrees": {"C–Zn–N": [176]}, "centre's_charge_e": {"intrinsic": 1.22, "Bader": 0.91}, "dipole_moment_D": 0.75, "highest_filled_level_eV": -6.6, "orbital_gap_eV": 6.13, "zero_point_energy_kJ_per_mol": 307.8, "entropy_at_298_K_J_per_mol_K": 381, "strongest_harmonic_infrared_bands_[cm⁻¹,km/mol]": [[358, 133], [680, 78], [3008, 111], [3074, 63], [3104, 61]], "atoms_Å": "Zn 0.000 0.000 0.000; C 0.488 1.398 -2.483; C -0.562 1.227 -1.389; C -1.910 0.833 -1.989; H 0.155 2.127 -3.232; H 0.674 0.461 -3.014; H 1.446 1.746 -2.092; H -0.689 2.195 -0.889; H -2.701 0.771 -1.239; H -2.230 1.565 -2.742; H -1.861 -0.136 -2.494; N 0.423 -1.117 1.364; H 1.236 -0.915 1.928; H 0.389 -2.114 1.210"}}, {"species": "C3H8", "name": "propane", "formula": "C3H8", "smiles": "CCC", "spin": "singlet"}], "run_times": ["search over shapes, conformers and spins, with the learned potential OrbMol-v2, 4 runs (4 to 21 atoms): 11 to 83 s each on 4 vCPUs (AMD EPYC).", "PBE0-D3(BJ) relaxations and vibrations, in the DFT code (21 atoms): 136 s on 8 vCPUs (AMD EPYC).", "single points in four functionals, with PBE0's charges and bond orders, in the DFT code, 2 runs (21 to 25 atoms): 87 to 165 s each on 8 vCPUs (AMD EPYC).", "PBE0-D3(BJ) relaxations and vibrations, in the DFT code, 3 runs (4 to 14 atoms): 7 to 121 s each on 4 vCPUs (AMD EPYC).", "single points in four functionals, with PBE0's charges and bond orders, in the DFT code, 3 runs (4 to 14 atoms): 15 to 113 s each on 4 vCPUs (AMD EPYC).", "CCSD(T) in a triple-zeta basis, and MP2 in a quadruple-zeta one, in the DFT code, 2 runs (14 to 21 atoms): 101 to 655 s each on 16 vCPUs (AMD EPYC).", "CCSD(T) in a triple-zeta basis, and MP2 in a quadruple-zeta one, in the DFT code (4 atoms): 3 s on 4 vCPUs (AMD EPYC).", "CCSD(T) in a triple-zeta basis, and MP2 in a quadruple-zeta one, in the DFT code (11 atoms): 12 s on 8 vCPUs (AMD EPYC).", "search for the saddle point, with the learned potential OrbMol-v2 (25 atoms): 568 s on 4 vCPUs (AMD EPYC).", "PBE0-D3(BJ) saddle search and vibrations, in the DFT code (25 atoms): 137 s on 8 vCPUs (AMD EPYC).", "CCSD(T) in a triple-zeta basis, and MP2 in a quadruple-zeta one, in the DFT code (25 atoms): 29 s on one H200."]}